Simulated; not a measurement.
{"series": "surface segregation, as the face changes (dopant: Sb; crystal: Ge; cover: H)", "what_changes": "the face", "about": "These values are gathered from the members' own records, and the series may have further members that aren't given here. A pair of members is compared in the methods that have both. The methods disagree on it if two put it in opposite orders, each by more than any stated margin, and it's otherwise too close to tell if one is within that margin. Signs are counted likewise. A percentage is null where the mean size is within the margin. Agreement between methods doesn't show that they're right.", "quantities": [{"quantity": "the segregation energy from a deep layer to the lowest site in the outermost layer of the atoms that it replaces, with any cover left in place, in eV", "methods_and_checks": ["Plane-wave PAW DFT on slabs in the DFT code, with no zero-point terms. The structures were relaxed with r²SCAN+rVV10, and any other method is a single point on those. This sort of step missed our check against measurements. Against 6 measured segregation enthalpies on Si(001) and Ge(001), r²SCAN+rVV10 was off by 0.29 eV on average (53% of their mean size), and too low in 4. On the same structures the error was 0.30 eV (53%) in HSE06-D3(BJ), 0.26 eV (47%) in rev-vdW-DF2, 0.28 eV (51%) in RPBE. Of 9 differences over 0.3 eV between those cases, r²SCAN+rVV10 had the right sign in 8, and was off by 0.39 eV (72%) on average. The references are all one laboratory's, from growth that may not have reached equilibrium, and no compound was checked. RPBE has no dispersion term, so can put a state that dispersion binds, as it does a large adsorbed molecule, far too high. The methods' agreement is therefore also counted without it. "], "members": [{"member": "(001)-2×1, in a cell of four dimers", "r²SCAN+rVV10": 0.11, "HSE06-D3(BJ)": 0.16, "rev-vdW-DF2": 0.09, "RPBE": 0.11}, {"member": "(110)", "note": "On a finer k-mesh, r²SCAN+rVV10 gives -0.01 eV. The program warned of one of its states in HSE06-D3(BJ).", "r²SCAN+rVV10": -0.12, "HSE06-D3(BJ)": -0.1, "rev-vdW-DF2": 0.07, "RPBE": 0.05}, {"member": "(111)", "r²SCAN+rVV10": 0.33, "HSE06-D3(BJ)": 0.34, "rev-vdW-DF2": 0.37, "RPBE": 0.43}], "agreement": {"margin": 0.03, "all methods but RPBE": {"on_each_member's_sign": {"agree": 2, "disagree": 1}, "on_each_pair's_order": {"agree": 2, "disagree": 0, "too_close_to_tell": 1}}, "all methods": {"on_each_member's_sign": {"agree": 2, "disagree": 1}, "on_each_pair's_order": {"agree": 2, "disagree": 0, "too_close_to_tell": 1}}, "HSE06-D3(BJ) against r²SCAN+rVV10": {"on_each_member's_sign": {"agree": 3, "disagree": 0}, "on_each_pair's_order": {"agree": 3, "disagree": 0}, "mean_difference": 0.0267, "mean_absolute_difference_as_percent_of_the_mean_size": 14.3, "mean_absolute_difference_in_changes_between_members_as_percent_of_their_mean_size": 8.9}, "rev-vdW-DF2 against r²SCAN+rVV10": {"on_each_member's_sign": {"agree": 2, "disagree": 1}, "on_each_pair's_order": {"agree": 2, "disagree": 0, "too_close_to_tell": 1}, "mean_difference": 0.07, "mean_absolute_difference_as_percent_of_the_mean_size": 44.6, "mean_absolute_difference_in_changes_between_members_as_percent_of_their_mean_size": 46.7}, "RPBE against r²SCAN+rVV10": {"on_each_member's_sign": {"agree": 2, "disagree": 1}, "on_each_pair's_order": {"agree": 3, "disagree": 0}, "mean_difference": 0.09, "mean_absolute_difference_as_percent_of_the_mean_size": 48.2, "mean_absolute_difference_in_changes_between_members_as_percent_of_their_mean_size": 37.8}}}, {"quantity": "the segregation energy from a deep layer to the lowest site in the second outermost layer of the atoms that it replaces, with any cover left in place, in eV", "methods_and_checks": ["Plane-wave PAW DFT on slabs in the DFT code, with no zero-point terms. The structures were relaxed with r²SCAN+rVV10, and any other method is a single point on those. This sort of step missed our check against measurements. Against 6 measured segregation enthalpies on Si(001) and Ge(001), r²SCAN+rVV10 was off by 0.29 eV on average (53% of their mean size), and too low in 4. On the same structures the error was 0.30 eV (53%) in HSE06-D3(BJ), 0.26 eV (47%) in rev-vdW-DF2, 0.28 eV (51%) in RPBE. Of 9 differences over 0.3 eV between those cases, r²SCAN+rVV10 had the right sign in 8, and was off by 0.39 eV (72%) on average. The references are all one laboratory's, from growth that may not have reached equilibrium, and no compound was checked. RPBE has no dispersion term, so can put a state that dispersion binds, as it does a large adsorbed molecule, far too high. The methods' agreement is therefore also counted without it. "], "members": [{"member": "(001)-2×1, in a cell of four dimers", "r²SCAN+rVV10": -0.17, "HSE06-D3(BJ)": -0.14, "rev-vdW-DF2": -0.14, "RPBE": -0.13}, {"member": "(110)", "note": "The program warned of one of its states in HSE06-D3(BJ).", "r²SCAN+rVV10": 0.08, "HSE06-D3(BJ)": 0.1, "rev-vdW-DF2": 0.07, "RPBE": 0.07}, {"member": "(111)", "r²SCAN+rVV10": 0.12, "HSE06-D3(BJ)": 0.14, "rev-vdW-DF2": 0.15, "RPBE": 0.18}], "agreement": {"margin": 0.03, "all methods but RPBE": {"on_each_member's_sign": {"agree": 3, "disagree": 0}, "on_each_pair's_order": {"agree": 3, "disagree": 0}}, "all methods": {"on_each_member's_sign": {"agree": 3, "disagree": 0}, "on_each_pair's_order": {"agree": 3, "disagree": 0}}, "HSE06-D3(BJ) against r²SCAN+rVV10": {"on_each_member's_sign": {"agree": 3, "disagree": 0}, "on_each_pair's_order": {"agree": 3, "disagree": 0}, "mean_difference": 0.0233, "mean_absolute_difference_as_percent_of_the_mean_size": 18.9, "mean_absolute_difference_in_changes_between_members_as_percent_of_their_mean_size": 3.4}, "rev-vdW-DF2 against r²SCAN+rVV10": {"on_each_member's_sign": {"agree": 3, "disagree": 0}, "on_each_pair's_order": {"agree": 3, "disagree": 0}, "mean_difference": 0.0167, "mean_absolute_difference_as_percent_of_the_mean_size": 18.9, "mean_absolute_difference_in_changes_between_members_as_percent_of_their_mean_size": 13.8}, "RPBE against r²SCAN+rVV10": {"on_each_member's_sign": {"agree": 3, "disagree": 0}, "on_each_pair's_order": {"agree": 3, "disagree": 0}, "mean_difference": 0.03, "mean_absolute_difference_as_percent_of_the_mean_size": 29.7, "mean_absolute_difference_in_changes_between_members_as_percent_of_their_mean_size": 24.1}}}, {"quantity": "the segregation energy from a deep layer to a bare top site, whose covering atom goes to the gas as half a molecule, in eV", "methods_and_checks": ["Plane-wave PAW DFT on slabs in the DFT code, with no zero-point terms. The structures were relaxed with r²SCAN+rVV10, and any other method is a single point on those. This sort of step missed our check against measurements. Against 6 measured segregation enthalpies on Si(001) and Ge(001), r²SCAN+rVV10 was off by 0.29 eV on average (53% of their mean size), and too low in 4. On the same structures the error was 0.30 eV (53%) in HSE06-D3(BJ), 0.26 eV (47%) in rev-vdW-DF2, 0.28 eV (51%) in RPBE. Of 9 differences over 0.3 eV between those cases, r²SCAN+rVV10 had the right sign in 8, and was off by 0.39 eV (72%) on average. The references are all one laboratory's, from growth that may not have reached equilibrium, and no compound was checked. RPBE has no dispersion term, so can put a state that dispersion binds, as it does a large adsorbed molecule, far too high. The methods' agreement is therefore also counted without it. "], "members": [{"member": "(001)-2×1, in a cell of four dimers", "r²SCAN+rVV10": -1.32, "HSE06-D3(BJ)": -1.35, "rev-vdW-DF2": -1.14, "RPBE": -1.26}, {"member": "(110)", "note": "On a finer k-mesh, r²SCAN+rVV10 gives -1.35 eV. The program warned of one of its states in HSE06-D3(BJ).", "r²SCAN+rVV10": -1.47, "HSE06-D3(BJ)": -1.52, "rev-vdW-DF2": -1.22, "RPBE": -1.27}, {"member": "(111)", "r²SCAN+rVV10": -1.28, "HSE06-D3(BJ)": -1.31, "rev-vdW-DF2": -1.08, "RPBE": -1.2}], "agreement": {"margin": 0.03, "all methods but RPBE": {"on_each_member's_sign": {"agree": 3, "disagree": 0}, "on_each_pair's_order": {"agree": 3, "disagree": 0}}, "all methods": {"on_each_member's_sign": {"agree": 3, "disagree": 0}, "on_each_pair's_order": {"agree": 2, "disagree": 0, "too_close_to_tell": 1}}, "HSE06-D3(BJ) against r²SCAN+rVV10": {"on_each_member's_sign": {"agree": 3, "disagree": 0}, "on_each_pair's_order": {"agree": 3, "disagree": 0}, "mean_difference": -0.0367, "mean_absolute_difference_as_percent_of_the_mean_size": 2.7, "mean_absolute_difference_in_changes_between_members_as_percent_of_their_mean_size": 10.5}, "rev-vdW-DF2 against r²SCAN+rVV10": {"on_each_member's_sign": {"agree": 3, "disagree": 0}, "on_each_pair's_order": {"agree": 3, "disagree": 0}, "mean_difference": 0.21, "mean_absolute_difference_as_percent_of_the_mean_size": 15.5, "mean_absolute_difference_in_changes_between_members_as_percent_of_their_mean_size": 36.8}, "RPBE against r²SCAN+rVV10": {"on_each_member's_sign": {"agree": 3, "disagree": 0}, "on_each_pair's_order": {"agree": 2, "disagree": 0, "too_close_to_tell": 1}, "mean_difference": 0.113, "mean_absolute_difference_as_percent_of_the_mean_size": 8.4, "mean_absolute_difference_in_changes_between_members_as_percent_of_their_mean_size": 73.7}}}]}